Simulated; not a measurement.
{"formula": "Cu2WS4", "space_group": "I-42m", "property": "point defect", "of": {"defect": "Nb on W's site"}, "method": {"name": "HSE06 supercell at one k-point, with the atoms held where r²SCAN+rVV10 left them after a search in PBEsol, and corrected for its size", "program": "VASP 6.6.1, with our DFT code for the band gap and the permittivities, and pydefect 0.10.1 for the correction"}, "notes": ["Charges from +1 to −1 were calculated, in a supercell of 56 atoms whose images lie 10.8 Å apart. There, at one mean-value k-point, away from Γ, VASP relaxed nine defect structures with PBEsol, and then, with r²SCAN+rVV10, the best at each charge that the defect held. A relaxation stops, often at its first step in the second functional, once it is predicted to gain under 4 meV more in the first or 8 meV in the second, and that gain is counted. One that runs out of steps may have up to 50 meV left. The size correction (after Kumagai and Oba) uses a static permittivity of 5.0 to 7.5 by axis.", "Where Nb has a partly filled d or f shell, its levels are less sure, since its structures and spins come from semilocal functionals, and a hybrid too can misplace such a shell.", "Only the nearest neighbours are listed, so longer bonds may be left out.", "The remaining notes are on the crystal's structure and ground state.", "r²SCAN+rVV10 puts Cu's and Ag's filled d levels too high, so such a compound's gap is typically 0.6 to 1.1 eV too narrow, and can close."], "structure": {"cell": {"a": 5.393, "c": 10.119}, "sites": [["Cu", "4c", 0, 0.5, 0], ["W", "2a", 0, 0, 0], ["S", "8i", 0.239, 0.239, 0.1274]], "relaxed_in": "r²SCAN+rVV10", "starting_structure": "a measured one from the Crystallography Open Database"}, "values": {"host_band_gap_eV": 2.33, "stable_charges": [0, -1], "transition_levels": [{"charges": "0/-1", "above_valence_band_eV": 0.51, "below_conduction_band_eV": 1.82}]}, "ground_state": {"method": "r²SCAN+rVV10", "program": "our DFT code", "energy_above_hull_meV_per_atom": 39, "magnetic_order": "none"}, "repeats": [{"of": "the study of a defect in HSE06", "report": ["Our DFT code repeated one HSE06 run for each charge that counts, on the structure that was picked from VASP's runs, with its own PAW files. Counting from the valence-band top, it has (0/−1) at 0.50 eV (0.51 eV). VASP's values are in brackets. The gap, the step from the supercell's k-point to the true valence-band top and the permittivity weren't repeated. Our DFT code's orbitals weren't examined, so VASP's runs decide which states count.", "VASP finds no donor level, and the states that our DFT code repeated give none."], "run_times": {"this_calculation": ["Our DFT code, HSE06 single point, 3 runs (56 atoms, 1 k-point): from 70 s to 2.0 min (spin-polarised) on 16 vCPUs (AMD EPYC), summing to 4.5 min.", "pydefect, finite-size charge corrections: 3 s on 4 vCPUs (AMD EPYC).", "Our DFT code, r²SCAN+rVV10 single point with band energies (7 atoms, 147 k-points, bands at 26 k-points): 9 s on 4 vCPUs (AMD EPYC).", "Together these used 73 vCPU-minutes."]}}], "notes_on_the_results": {"notes": ["VASP then ran HSE06 on two of the defect's structures and on the perfect cell, with the atoms held. Those are the states that were stable in r²SCAN or might become so, with any other spin that lay lowest in PBEsol but that neither of the two could hold, and the hybrid hasn't tested any other charge. The valence-band top is the perfect cell's highest level, moved by r²SCAN's step from its k-point to the true top, and the gap of 2.3 eV is HSE06's by our DFT code. These values leave out spin–orbit coupling, which narrows the ground state's gap by 0.02 eV.", "As the Fermi level rises through the gap, the defect's charge goes from 0 to −1. (0/−1) lies 0.51 eV above the valence-band top and 1.82 eV below the conduction-band bottom. No positive state was found to be stable in the gap.", "Counting from the valence-band top, the study from r²SCAN+rVV10's energies, in the same gap, has (0/−1) at 0.79 eV.", "At a charge of −1, it has 4 S at 2.32 Å and 4 Cu at 2.72 Å, where W had 4 S at 2.23 Å and 4 Cu at 2.70 Å. At a charge of 0, with one unpaired electron and 45% of the atoms' spin on two S, two Cu and one Nb, it has 4 S at 2.30 Å and 4 Cu at 2.72 Å, where W had 4 S at 2.23 Å and 4 Cu at 2.70 Å."], "on_the_method": {"known_error": "Only two deep acceptors' levels were checked, which were 0.06 and 0.13 eV deeper than measured."}}, "run_times": {"this_property": ["Our DFT code, r²SCAN single point, 2 runs (7 atoms): 7 s (75 k-points) and 10 s (245 k-points) on 4 vCPUs (AMD EPYC).", "Our DFT code, r²SCAN single point with band energies, 3 runs (7 atoms, 75 k-points): from 9 s (bands at 12 k-points) to 14 s (bands at 63 k-points) on 4 vCPUs (AMD EPYC), summing to 34 s.", "Our DFT code, HSE06 single point with band energies (7 atoms, 75 k-points, bands at 5 k-points): 45 s on 16 vCPUs (AMD EPYC).", "Our DFT code, r²SCAN single point with band energies (7 atoms, 147 k-points, bands at 4 k-points): 9 s on 4 vCPUs (AMD EPYC).", "Our DFT code, r²SCAN DFPT Γ-point phonons, permittivity and Born charges with their ground state (7 atoms, 5×5×5 k-mesh, further k-points of its own for the field's response): 22 s on 16 vCPUs (AMD EPYC).", "pydefect, finite-size charge corrections, 15 runs: 2 to 3 s each on 4 vCPUs (AMD EPYC), summing to 33 s.", "Its runs, timed or not, include those on the perfect crystal, and the semilocal search for the defect's structures."]}}